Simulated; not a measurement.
{"formula": "Ce2SCl4", "space_group": "C2/c", "property": "refractive index and optical absorption", "method": {"name": "r²SCAN+U by independent particles, moved to HSE06's gap, without excitons, local fields, phonons or spin–orbit coupling", "program": "dft", "known_error": "We have no test on magnets, and in our tests on 54 other crystals with direct gaps over 1.2 eV, it missed the refractive index measured below the gap by 3% on average."}, "notes": ["Spin–orbit coupling, which is left out, splits a partly filled f shell, and may change the gap and this spectrum markedly.", "The onsets share the error of HSE06's gap. We have no test on such magnets, and in our tests on 44 magnetic insulators of 3d metals HSE06 missed the measured gap by 0.7 eV on average.", "Coordinates of k are in the reciprocal axes of the conventional cell.", "The remaining notes are on the crystal's structure and ground state.", "In our tests on UO₂, CeO₂ and CeF₃, the gap in r²SCAN+U was about 1 to 3 eV too narrow (against the measured gaps in Chen and Kaltsoyannis, J. Phys. Chem. C 126, 11426, 2022; Lukens et al., Chemical Science, 2023; and Itoh et al., Journal of Luminescence, 2009).", "r²SCAN+U can choose the wrong magnetic order, or give one to a crystal that really has none."], "caution": "Some of these results are doubtful; see the notes after them.", "structure": {"cell": {"a": 15.459, "b": 6.572, "c": 7.22, "beta": 97.95}, "sites": [["Ce", "8f", 0.1068, 0.2088, 0.077], ["S", "4e", 0, 0.9333, 0.25], ["Cl", "8f", 0.087, 0.3891, 0.4264], ["Cl", "8f", 0.2216, 0.0762, 0.8223]], "relaxed_in": "r²SCAN+U (U = 1 eV on Ce)", "starting_structure": "a calculated one, made by putting other elements into a structure from the Materials Project or the Crystallography Open Database and relaxing it with the learned potential PET-OMat"}, "values": {"refractive_index_at_long_wavelengths": 1.93, "electronic_permittivity": 3.74, "refractive_index_at_589_nm": 1.97, "refractive_index_at_589_nm_by_polarisation": {"along b": 1.94, "along a": 1.97, "perpendicular to the ab plane": 2.0}, "birefringence_at_long_wavelengths": 0.053, "birefringence_at_589_nm": 0.059, "abbe_number": 36, "onset_of_direct_absorption_at_1_per_μm_eV": 4.14, "onset_above_band_gap_eV": 0.02, "onset_of_direct_absorption_at_10_per_μm_eV": 5.58, "direct_absorption_at_589_nm_per_μm": 0, "efficiency_of_an_ideal_solar_cell_0.5_μm_thick_by_direct_absorption_percent": 0.0}, "ground_state": {"method": "r²SCAN+U", "program": "dft", "energy_above_hull_meV_per_atom": 5, "magnetic_order": "ferromagnetic", "kind_of_order_is_decided_in_this_method": false}, "notes_on_the_results": {"notes": ["Every transition is moved up by 2.25 eV, which makes the least direct gap 4.12 eV, as in HSE06. That is also its band gap.", "The transition across r²SCAN+U's least direct gap, at the zone-boundary point k = (0.5, 0.5, 0), is forbidden or nearly so: its Kane energy 2|p|²/m is under 0.01 eV. No transition at that point up to 3.0 eV higher has a mean Kane energy of 1 eV.", "The polarisations' onsets lie close together: their spread, from where one reaches 1 per μm to where all do, is 0.04 eV.", "Up to 11 eV, the mean ε₂, smoothed by 0.1 eV, has peaks of 2.2 at 6.2 eV and 6.6 at 9.5 eV.", "The shift exceeds the gap that it corrects, so the strength of the absorption near the edge is uncertain. Where that absorption is strong, the index is uncertain too, even at long wavelengths. In a magnet one shift for all transitions is crude, and those within an ion's own shell, which colour many such crystals, are missing. r²SCAN+U misplaces the f levels of Ce, so the transitions from or to them are unreliable.", "The remaining notes are on the crystal's structure and ground state.", "The magnetic order is undecided, since the lowest states are too close to rank with confidence."]}, "run_times": {"this_property": ["HSE06 single point with band energies (14 atoms, 30 k-points, bands at 5 k-points, spin-polarised): 32 min on 16 vCPUs (Intel Xeon).", "r²SCAN+U single point with independent-particle optics, 2 runs (14 atoms, 120 k-points, spin-polarised): 4.0 min (1 k-point for the optics, 74 empty bands) and 13 min (114 empty bands, k·p interpolation between the k-points) on 16 vCPUs.", "Together these used 13 vCPU-hours."]}}